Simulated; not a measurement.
{"formula": "RbKGeS3", "space_group": "C2/m", "property": "spin–orbit splittings at the band edges", "method": {"name": "r²SCAN with spin–orbit coupling", "program": "dft", "known_error": "In our tests on 11 semiconductors with no atom heavier than tellurium, r²SCAN's split-off energies were typically 5% under the measured ones (in Carrier and Wei, arXiv:cond-mat/0403409), while its gaps are usually too narrow, and its spin splittings have had only one test against measurement (Sakano et al., arXiv:1205.3005)."}, "notes": ["The bands, and so the gap, were made self-consistent with spin–orbit coupling, with no atom moved.", "The crystal has an inversion, which with time reversal keeps every level twofold, so no band's spins are split.", "Coordinates of k are in the reciprocal axes of the conventional cell.", "The remaining notes are on the crystal's structure and ground state.", "The gap in r²SCAN+rVV10 is typically 20 to 30% too narrow, by our tests."], "structure": {"cell": {"a": 13.223, "b": 6.763, "c": 9.524, "beta": 126.29}, "sites": [["Rb", "4i", 0.1939, 0, 0.8168], ["K", "4i", 0.4177, 0, 0.6359], ["Ge", "4i", 0.124, 0, 0.1902], ["S", "4g", 0, 0.2485, 0], ["S", "4i", 0.1192, 0, 0.4123], ["S", "4i", 0.3048, 0, 0.2364]], "relaxed_in": "r²SCAN+rVV10", "starting_structure": "a calculated one from the Open Quantum Materials Database"}, "values": {"r²SCAN_gap_without_the_coupling_eV": 2.56, "r²SCAN_gap_with_the_coupling_eV": 2.56, "valence_top_at": "Γ", "conduction_bottom_at": "zone-boundary point k = (1, 0, −0.5)", "valence_spin_splitting_meV": 0, "valence_spin_splitting_coefficient_α_eV_Å": 0, "conduction_spin_splitting_meV": 0, "conduction_spin_splitting_coefficient_α_eV_Å": 0}, "ground_state": {"method": "r²SCAN+rVV10", "program": "dft", "energy_above_hull_meV_per_atom": 0, "magnetic_order": "none"}, "notes_on_the_results": {"notes": ["Without the coupling, neither edge is a threefold level that lies clear of the other bands, so no split-off energy is given.", "The remaining notes are on the crystal's structure and ground state.", "The crystal's relaxation began in space group P-1 with 12 atoms in the primitive cell, and ended within 0.03 Å of the higher symmetry of space group C2/m."]}, "run_times": {"this_property": ["r²SCAN single point (12 atoms, 36 k-points): 18 s on 4 vCPUs (Intel Xeon).", "r²SCAN single point (12 atoms, 120 k-points): 5 s on 16 vCPUs (AMD EPYC).", "r²SCAN single point with band energies (12 atoms, 36 k-points, bands at 125 k-points): 6 s on 16 vCPUs (AMD EPYC).", "r²SCAN single point with band energies (12 atoms, 36 k-points, bands at 14 k-points): 10 s on 4 vCPUs (AMD EPYC).", "r²SCAN+SOC single point with band energies (12 atoms, 36 k-points, with a search for the band edges over many further k-points): 10 s on 16 vCPUs (AMD EPYC).", "Together these used 7.5 vCPU-minutes."]}}